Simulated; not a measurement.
{"formula": "Cs2InSbI6", "space_group": "R-3", "property": "electric field gradients and quadrupole couplings", "method": {"name": "r²SCAN+rVV10", "program": "dft", "known_error": "In our tests on 74 crystals, 83 quadrupole couplings of various elements lay typically 10% from the measured ones, and within 25% four times in five, though small ones can be far off."}, "notes": ["The gradients are for atoms at rest. Vzz is the tensor's principal value of largest size. A coupling is the size of eQVzz/h, for the isotope's tabulated quadrupole moment Q (Stone, IAEA, INDC(NDS)-0833, 2021).", "Spin–orbit coupling is left out, which can move the gradients at and beside In, Sb and I. In our tests it moved some heavy elements' by next to nothing, and Bi's in Bi₂Se₃ by over half.", "The remaining notes are on the crystal's structure and ground state.", "The ground state's two gaps alone don't show whether spin–orbit coupling has inverted the bands."], "caution": "Some of these results are doubtful; see the notes after them.", "values": {"sites": {"Cs": {"Vzz_1e21_V_per_m2": 0.77, "asymmetry": 0.0, "isotope": "133Cs", "quadrupole_coupling_size_MHz": 0.064, "highest_NQR_line_MHz": 0.014}, "In": {"Vzz_1e21_V_per_m2": 0.48, "asymmetry": 0.0, "isotope": "115In", "quadrupole_coupling_size_MHz": 8.9, "highest_NQR_line_MHz": 1.48}, "Sb": {"Vzz_1e21_V_per_m2": null}, "I": {"Vzz_1e21_V_per_m2": 45.6, "asymmetry": 0.01, "Vzz_axis": "along its bonds to In and Sb", "isotope": "127I", "quadrupole_coupling_size_MHz": 759, "highest_NQR_line_MHz": 228}}}, "structure": {"cell": {"a": 8.705, "c": 20.978}, "sites": [["Cs", "6c", 0, 0, 0.2498], ["In", "3a", 0, 0, 0], ["Sb", "3b", 0, 0, 0.5], ["I", "18f", 0.0075, 0.4674, 0.249]], "relaxed_in": "r²SCAN+rVV10", "starting_structure": "a calculated one from the Alexandria database"}, "ground_state": {"method": "r²SCAN+rVV10", "program": "dft", "energy_above_hull_meV_per_atom": 65, "magnetic_order": "none"}, "notes_on_the_results": {"notes": ["In 10²¹ V/m², Vzz comes out as −0.02 (asymmetry 0.00) at Sb. That isn't given as a value, since it changes much with the k-points.", "Among the atoms of I, Vzz lies along 3 different directions.", "By Löwdin's projections, I's p orbital along the axis of Vzz holds 1.52 electrons, and the two across it 1.88 each on average. These counts move charge from anions to cations, so they compare only between sites with like neighbours, and to about 0.03 electron. In our tests such counts followed large changes of a gradient, but not always those of about 10%.", "At Cs and In, a coarser mesh of k-points may change the gradient by up to a quarter, or by 0.04 × 10²¹ V/m² where it is small.", "The remaining notes are on the crystal's structure and ground state.", "The ground state's bands, in r²SCAN+rVV10, touch or overlap only slightly, and that functional can close a real gap."]}, "run_times": {"this_property": ["r²SCAN+rVV10 single point with electric field gradients, 2 runs (10 atoms): 23 s (432 k-points) and 71 s (10×10×10 k-mesh) on 16 vCPUs (Intel Xeon).", "r²SCAN+rVV10 single point (10 atoms, 6×6×6 k-mesh): 28 s on 16 vCPUs (Intel Xeon).", "Together these used 33 vCPU-minutes."]}}